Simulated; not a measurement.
{"formula": "BiBO3", "space_group": "P2_1/c", "property": "point defect", "of": {"defect": "B vacancy"}, "method": {"name": "HSE06 supercell at one k-point, with the atoms held where r²SCAN left them after a search in PBEsol, and corrected for its size", "program": "VASP 6.6.1, with our DFT code for the band gap and the permittivities, and pydefect 0.10.1 for the correction"}, "notes": ["Charges from +3 to −3 were calculated, in a supercell of 80 atoms whose images lie 10.1 Å apart. There, at one mean-value k-point, away from Γ, VASP relaxed 48 defect structures with PBEsol, and then, with r²SCAN, the best at each charge that the defect held. A relaxation stops, often at its first step in the second functional, once it is predicted to gain under 4 meV more in the first or 8 meV in the second, and that gain is counted. One that runs out of steps may have up to 50 meV left. The size correction (after Kumagai and Oba) uses a static permittivity of 12 to 24 by axis.", "Only the nearest neighbours are listed, so longer bonds may be left out.", "In such a compound of Bi, HSE06's gap may be too wide as well as too narrow, and the levels' depths err with it.", "The remaining notes are on the crystal's structure and ground state.", "With spin–orbit coupling a gap in r²SCAN is usually too narrow, so it needn't be nearer the real one than the gap without."], "caution": "Some of these results are doubtful; see the notes after them.", "structure": {"cell": {"a": 6.616, "b": 5.052, "c": 8.321, "beta": 109.25}, "sites": [["Bi", "4e", 0.2414, 0.2395, 0.1237], ["B", "4e", 0.2895, 0.7472, 0.8878], ["O", "4e", 0.1651, 0.6229, 0.4663], ["O", "4e", 0.2614, 0.0223, 0.363], ["O", "4e", 0.4296, 0.615, 0.3281]], "relaxed_in": "r²SCAN", "starting_structure": "a measured one from the Crystallography Open Database"}, "values": {"host_band_gap_eV": 4.43, "stable_charges": [2, 1, -1, -3], "transition_levels": [{"charges": "+2/+1", "above_valence_band_eV": 0.71, "below_conduction_band_eV": 3.72}, {"charges": "+1/-1", "above_valence_band_eV": 1.37, "below_conduction_band_eV": 3.06}, {"charges": "-1/-3", "above_valence_band_eV": 1.52, "below_conduction_band_eV": 2.91}]}, "ground_state": {"method": "r²SCAN", "program": "our DFT code", "energy_above_hull_meV_per_atom": 0, "magnetic_order": "none"}, "notes_on_the_results": {"notes": ["VASP then ran HSE06 on six of the defect's structures and on the perfect cell, with the atoms held. Those are the states that were stable in r²SCAN or might become so, and the hybrid hasn't tested any other charge. The valence-band top is the perfect cell's highest level, moved by r²SCAN's step from its k-point to the true top, and the gap of 4.4 eV is HSE06's by our DFT code. These values leave out spin–orbit coupling, which narrows the ground state's gap by 0.46 eV.", "As the Fermi level rises through the gap, the defect's charge goes from +2 to +1, then −1, then −3. (+2/+1) lies 0.71 eV above the valence-band top and 3.72 eV below the conduction-band bottom. (+1/−1) lies 1.37 eV above the valence-band top and 3.06 eV below the conduction-band bottom. It takes more than one electron at once (negative U), and there the charge 0 lies 0.20 eV higher. (−1/−3) lies 1.52 eV above the valence-band top and 2.91 eV below the conduction-band bottom. It takes more than one electron at once (negative U), and there the charge −2 lies 0.35 eV higher.", "Counting from the valence-band top, the study from r²SCAN's energies, in the same gap, has (+2/+1) at 0.71 eV; (+1/−1) at 1.26 eV; (−1/−3) at 1.42 eV.", "At a charge of −3, its 3 nearest O (at first 1.38 Å away) move by 0.1 to 0.6 Å outwards. At a charge of −1, one Bi atom nearby moves 1.1 Å towards the site, and then has 5 O at 2.19 to 2.64 Å, and two O have formed a bond of 1.48 Å. At a charge of +1, one O atom nearby moves 1.3 Å, into the empty site, and then has 2 O at 1.44 Å, while one other O atom moves 0.8 Å. At a charge of +2, with one unpaired electron and 93% of the atoms' spin on three O, one O atom nearby moves 1.3 Å, into the empty site, and then has 2 O at 1.36 Å.", "At a charge of +2, HSE06 leaves a force of 1.1 eV/Å, net of any in the perfect cell, on an atom, so that state might gain up to some tenths of an eV by relaxing.", "At a charge of +3 at least one starting structure didn't settle, or rearranged the whole cell, and is left out. At a charge of −1 or above, the vacancy's holes can bond the anions around it in many ways. So further starting structures brought those anions together, or moved one towards the empty site. The most promising new structures, if any, were also relaxed in r²SCAN, and count where it finds them clearly lower. A still lower one isn't ruled out. Not every starting structure settled in the search for a distortion that traps a hole at a charge of −3, so a lower state at a charge of −2 may have been missed.", "The remaining notes are on the crystal's structure and ground state.", "Without spin–orbit coupling, a wide gap in r²SCAN of an oxide of Bi is typically within about 10% of the measured edge of absorption."], "on_the_method": {"known_error": "This sort of defect wasn't checked systematically, but donors' levels deeper than 0.1 eV were 0.3 eV from measured ones on average, and anion vacancies' 0.5 eV."}}, "run_times": {"this_property": ["Our DFT code, r²SCAN single point, 2 runs (20 atoms): 7 s (36 k-points) and 19 s (150 k-points) on 4 vCPUs.", "Our DFT code, HSE06 single point with band energies (20 atoms, 24 k-points, bands at 3 k-points): 1.8 min on 16 vCPUs (Intel Xeon).", "Our DFT code, r²SCAN single point with band energies (20 atoms, 72 k-points, bands at 4 k-points): 21 s on 4 vCPUs (AMD EPYC).", "Our DFT code, r²SCAN DFPT Γ-point phonons, permittivity and Born charges with their ground state (20 atoms, 36 k-points, further k-points of its own for the field's response): 41 s on 16 vCPUs (AMD EPYC).", "pydefect, finite-size charge corrections, 67 runs: 2 to 6 s each on 4 vCPUs, summing to 3.0 min.", "Its runs, timed or not, include those on the perfect crystal, and the semilocal search for the defect's structures."]}}